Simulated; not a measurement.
{"defect": "Ga in place of Si", "place": "0.1 Å into the amorphous SiO₂ from interface 1, amorphous InGaZnO₄ under amorphous SiO₂", "stack": "amorphous SiO₂ on amorphous InGaZnO₄", "series": ["Ga on the Si site of amorphous SiO₂ in a stack of amorphous SiO₂ on amorphous InGaZnO₄, by its depth at interface 1, amorphous InGaZnO₄ under amorphous SiO₂"], "model": "The clean cell has 245 atoms and is 11.0 × 11.0 Å in the plane. It repeats 14 Å of amorphous InGaZnO₄ and 12 Å of amorphous SiO₂, with no vacuum. The periodic stack has 14 Å of amorphous InGaZnO₄ and 12 Å of amorphous SiO₂, with two abrupt interfaces and no hydrogen. Both glasses were melted and quenched together, with walls to keep their cations from mixing, on the learned potential NEP89, and then annealed on the learned potential PET-MAD, while a restraint kept the layers from polarising along the normal. This one was chosen from 8 that r²SCAN relaxed, by their energies, gaps, built-in fields and odd coordinations. r²SCAN aged it by keeping whichever of 644 local disturbances lowered it, and relaxed its atoms and its period at a fixed area. The disorder of so small a cell leaves a built-in field of about 0.6 V/nm in the amorphous SiO₂, in r²SCAN. It is one model of many possible local structures.", "method": "Plane-wave PAW DFT in our DFT code, with waves that fade out about a cutoff of 510 eV and end at 561, the one k-point (¼, ¼, ¼) and 0.01 eV of Gaussian smearing. The meta-GGA r²SCAN and the screened hybrid HSE06 each relaxed all the atoms, at a fixed lattice. The learned potential PET-MAD, which knows no charge, relaxed 46 starts near this site and proposed 13 forms. Rough neutral single points, and then the relaxed states' orbitals, suggested which charges could be stable with the Fermi level between about -0.4 and 4.2 eV on HSE06's scale below. No charge past ±4 was tried, nor past ±2 in a cell that differs from the clean one only by an O atom or an added H. r²SCAN relaxed the likeliest forms, and some that were built by rule, with the charge +1, 0 or −1. In each charge that it held, it also relaxed any new form among the lowest two that another learned potential found from those forms and 32 or more distortions. That search had two rounds, whose starts and forms are counted together, repeats included. The second had more and other distortions, and handed up to twice as many forms to r²SCAN. HSE06 relaxed the lowest of them and further starts, with the charge +1, 0 or −1. Each charge's lowest state was then solved again, in every functional, with a free spin and a search for lower electronic states. A charge counts only if it stays at the defect. Its periodic images are removed by this study's own solution of Komsa and Pasquarello's model, with a Gaussian charge and a fitted dipole between layers of calculated permittivity, lined up at the far atoms. As a check, HSE06 relaxed each state again in a cell of twice the area, without that search. A layer's band edges are calculated apart, in the same functional on a k-mesh, and lined up by the potential at its inner atoms. They are the bulk material's, and lack a thin layer's confinement, though a monolayer's are those of the lone sheet. A crystal's have r²SCAN's shift from spin–orbit coupling, which nothing else has, and a glass's lie in the tails of its bands. No energy has vibrations or temperature.", "known_errors": "Against 10 measured levels of dangling bonds at Si and SiC under SiO₂, HSE06 was 0.58 eV off on average (28% of the gap). That failed our check, as it did no better between like cases than predicting no change. On Si its +1/0 levels were on average 0.31 eV too low (28%), and its 0/−1 levels 0.13 eV too high (12%). On SiC those of a C adatom over a second-layer C, which may not be the measured centre, were 2.01 eV too high (62%). Against 46 measured levels of main-group defects in bulk crystals, placed in the middle of such stacks' channels, HSE06 gave a value for 43, and was 0.13 eV off on average (7% of the gap). That missed our marks, but beat predicting no change between like cases. Against 24 measured levels of transition metals placed likewise, HSE06 was 0.18 eV off on average (13% of the gap). That passed our check. Against 9 measured levels in insulators, which are less surely assigned, HSE06 gave a value for 7, and was 0.54 eV off on average (8% of the insulator's calculated gap), mostly too low. That missed our marks, but beat predicting no change between like cases. Against 36 measured valence offsets at insulators, HSE06 was 0.73 eV off on average (36% of their size), mostly too low. That missed our marks, but beat predicting no change between like cases. HSE06's isotropic hyperfine couplings were a median of 22% from 9 measured ones. That missed our marks, but beat predicting no change between like cases. This stack's HSE06 barrier for holes from amorphous InGaZnO₄ into amorphous SiO₂, as a mean over its interfaces, is 0.81 eV (51%) under one laboratory's measurement. A 4×4 k-mesh moved r²SCAN's formation energies of seven defects by up to 0.03 eV (about 1%) in a stack on Si that is 12 Å wide, and a Si vacancy's by 0.18 eV (about 5%) in one of 11 Å. The search for forms had one round unless the method says two, and it can miss a lower one, above all in a glass. After one round, a harder search put some charge over 0.1 eV lower in r²SCAN in 18 of 70 random defects, by 0.55 eV on average (19% of those formation energies) and up to 1.3. After two, a third round did so in 8 of 50 others, by 0.47 eV on average (23% of those formation energies) and up to 1.0. A state with fewer than two unpaired electrons had our DFT code's light search for lower electronic states, and its standard one lowered none of 180 such states. In 139 defects, VASP's r²SCAN levels on the same structures differed by 0.02 eV on average (0.8% of the first layer's HSE06 gap).", "notes": ["In HSE06's charge +1 the stack's own anions have bonded to each other (O127–O202), which takes two holes. A level that makes such a bond may be the stack's own, and the search reaches it beside only some defects.", "In a cell of twice the area, charge +1 relaxed to other bonds, which is part of its change there.", "The defect may have further levels in its own layer's wider gap, since a charge whose orbital lies in the bands of amorphous InGaZnO₄ can't be kept on it here."], "conventions": "Edges, levels and orbitals count from each functional's own valence edge of amorphous InGaZnO₄, where that layer comes nearest to the defect. A formation energy has the Fermi level there, and exchanges atoms with α-Ga and Si. A solid element has its r²SCAN structure, a dense k-mesh, and no spin unless it's Cr, Mn, Fe, Co or Ni. A hybrid's energy for a metal is a doubtful zero, as the program often warned there of an unstable state, and its search lowered Co and Ni by 0.1 to 0.3 eV an atom. Atoms keep their numbers in the clean stack. The near atoms' places count from the defect's centre, with z across the layers. Each is at its periodic image nearest that, so a bond may cross the cell's edge. An IAO charge is an atom's charge in our DFT code's intrinsic atomic orbitals. A distortion includes any shift of whole layers against each other, which so small a cell can exaggerate.", "the_site_in_the_clean_stack_in_HSE06": {"atoms": [{"atom": "Si147", "bonds_angstrom": ["O 1.616", "O 1.627", "O 1.654", "O 1.667"], "bond_angles_degrees": [105.2, 107.5, 108.9, 110.1, 110.8, 113.9], "iao_charge": 1.73}]}, "band_edges_eV": {"HSE06": {"amorphous InGaZnO₄": {"valence": 0.0, "conduction": 2.62}, "amorphous SiO₂": {"valence": -0.39, "conduction": 7.08}}, "HISS": {"amorphous InGaZnO₄": {"valence": 0.0, "conduction": 3.55}, "amorphous SiO₂": {"valence": -0.52, "conduction": 8.03}}, "TASK": {"amorphous InGaZnO₄": {"valence": 0.0, "conduction": 2.47}, "amorphous SiO₂": {"valence": -0.59, "conduction": 7.91}}, "r²SCAN": {"amorphous InGaZnO₄": {"valence": 0.0, "conduction": 1.51}, "amorphous SiO₂": {"valence": -0.4, "conduction": 5.96}}}, "lowest held charges as the Fermi level rises through the gap of amorphous InGaZnO₄": {"HSE06": ["+1", "0", "−1"], "HISS": ["+1", "0", "−1"], "TASK": ["0", "−1"], "r²SCAN": ["0", "−1"]}, "charge_transition_levels": [{"charges": "+1/0", "eV": {"HSE06": 0.16, "HISS": 0.42, "TASK": -0.91}, "against amorphous InGaZnO₄": {"in the gap": ["HSE06", "HISS"], "under the valence edge": ["TASK"]}, "in_HSE06": {"both_charges_can_be_the_lowest": true, "mass_weighted_distortion_angstrom_root_u": 10.8, "note": "The two charges differ in their bonds, so the distortion and any relaxation energy include that rebonding, which may have a barrier.", "from the edges of amorphous InGaZnO₄, eV": {"over_valence": 0.16, "under_conduction": 2.47}, "from the edges of amorphous SiO₂, eV": {"over_valence": 0.54, "under_conduction": 6.93}, "eV in a cell of twice the area": 0.06}}, {"charges": "0/−1", "eV": {"HSE06": 1.06, "HISS": 1.48, "TASK": 0.13, "r²SCAN": 0.31}, "against amorphous InGaZnO₄": {"in the gap": ["HSE06", "HISS", "TASK", "r²SCAN"]}, "in_HSE06": {"both_charges_can_be_the_lowest": true, "mass_weighted_distortion_angstrom_root_u": 4.9, "from the edges of amorphous InGaZnO₄, eV": {"over_valence": 1.06, "under_conduction": 1.56}, "from the edges of amorphous SiO₂, eV": {"over_valence": 1.45, "under_conduction": 6.02}, "at the fixed atoms of charge 0": {"vertical_level_eV": 2.79, "relaxation_energy_eV": 1.73}, "eV in a cell of twice the area": 1.03}}], "U = E(q+1) + E(q−1) − 2E(q), in eV, by q": {"0": {"HSE06": 0.91, "HISS": 1.05, "TASK": 1.04}}, "charge_states": [{"charge": "+1", "formation_energy_eV": {"HSE06": 4.88, "HISS": 4.87}, "in_HSE06": {"net_spin_moment_mu_B": 0, "atoms": [{"atom": "Ga246", "bonds_angstrom": {"O66": 1.809, "O135": 1.809, "O223": 1.875, "O176": 1.94}, "bond_angles_degrees": [93.0, 100.3, 102.9, 115.1, 115.2, 123.1], "iao_charge": 1.1}, {"atom": "In30", "bonds_angstrom": {"O107": 1.964, "O176": 1.999, "O123": 2.095, "O127": 2.248}, "bond_angles_degrees": [100.2, 101.3, 101.7, 101.8, 108.9, 137.8], "iao_charge": 1.33, "iao_charge_in_the_clean_stack": 1.3}, {"atom": "O202", "bonds_angstrom": {"O127": 1.541, "Si157": 1.674, "In25": 2.351}, "bond_angles_degrees": [62.6, 119.7, 128.6], "iao_charge": -0.46, "iao_charge_in_the_clean_stack": -0.91}], "new_bonds_angstrom": {"In28–O212": 2.47, "In37–O130": 2.29, "Zn52–O188": 2.2, "Zn53–O223": 2.25, "O66–Ga246": 1.81, "O127–O202": 1.54, "O135–Ga246": 1.81, "O176–Ga246": 1.94, "O223–Ga246": 1.88}, "broken_bonds_angstrom": {"In30–O202": 2.74}, "largest_move_of_a_host_atom_angstrom": {"within 5 Å": 0.81, "beyond": 0.46}, "included_correction_for_periodic_images_eV": 0.08, "near_atoms_angstrom": {"Ga246": [-0.14, -0.04, -0.02], "O135": [0.81, -0.12, 1.52], "O176": [1.45, 0.13, -1.12], "O66": [-1.04, 1.44, -0.54], "O223": [-0.87, -1.66, -0.6], "Zn41": [-0.57, -1.32, -2.46], "In30": [2.91, -0.65, 0.01], "Si162": [0.81, -0.64, 3.04], "Ga11": [1.7, 1.14, -2.75], "O116": [-2.78, -0.09, 2.14], "O178": [0.45, -0.07, -3.53], "In36": [-2.89, 1.3, -1.65], "In22": [-0.37, 3.32, -1.27], "O127": [2.28, -2.8, 0.15], "O85": [-2.44, -0.59, -2.67], "O241": [1.1, 3.49, 0.63], "O243": [-3.76, -0.12, -0.31], "O107": [3.65, -0.39, 1.81], "O202": [2.65, -3.02, -1.33], "O123": [4.48, -0.75, -1.36], "Si157": [2.0, -4.32, -0.5], "In25": [4.87, -2.7, -2.04]}}, "change of HSE06's formation energy in a cell of twice the area, eV": 0.14}, {"charge": "0", "formation_energy_eV": {"HSE06": 5.04, "HISS": 5.29, "r²SCAN": 4.84}, "in_HSE06": {"net_spin_moment_mu_B": 1, "atoms": [{"atom": "Ga246", "bonds_angstrom": {"O135": 1.781, "O66": 1.815, "O223": 1.875, "O176": 1.916}, "bond_angles_degrees": [101.6, 102.5, 104.3, 111.6, 115.3, 118.7], "iao_charge": 1.11}, {"atom": "O127", "bonds_angstrom": {"Si157": 1.644, "In30": 2.216}, "bond_angles_degrees": [108.2], "iao_charge": -0.57, "iao_charge_in_the_clean_stack": -0.91}, {"atom": "O202", "bonds_angstrom": {"Si157": 1.643, "In25": 2.189, "In30": 2.243}, "bond_angles_degrees": [92.0, 107.1, 128.8], "iao_charge": -0.77, "iao_charge_in_the_clean_stack": -0.91}], "new_bonds_angstrom": {"O66–Ga246": 1.81, "O135–Ga246": 1.78, "O176–Ga246": 1.92, "O223–Ga246": 1.88}, "largest_move_of_a_host_atom_angstrom": {"within 5 Å": 0.3, "beyond": 0.18}, "hirshfeld_spins": {"O127": 0.62, "O202": 0.3}, "hyperfine_couplings_MHz": [{"atom": "O127", "isotope": "O-17", "isotropic": -26.1, "principal_values": [-242.6, 81.8, 82.4]}, {"atom": "O202", "isotope": "O-17", "isotropic": -22.5, "principal_values": [-136.1, 34.1, 34.5]}, {"atom": "Si157", "isotope": "Si-29", "isotropic": 48.5, "principal_values": [45.9, 49.0, 50.5]}, {"atom": "O190", "isotope": "O-17", "isotropic": -6.7, "principal_values": [-12.1, -4.0, -4.0]}], "localised_orbitals": [{"eV": 2.06, "spin": "down", "filling": 0.0, "share_on_the_near_atoms": 0.6, "largest_shares": {"O127": 0.58, "O202": 0.29}}], "included_correction_for_periodic_images_eV": 0.0, "near_atoms_angstrom": {"Ga246": [0.0, 0.0, 0.0], "O135": [0.56, 0.04, 1.69], "O66": [-0.96, 1.4, -0.63], "O223": [-0.71, -1.64, -0.57], "O176": [1.61, 0.1, -1.03], "Zn41": [-0.57, -1.34, -2.45], "In30": [2.98, -1.17, -0.17], "Si162": [0.66, -0.58, 3.15], "Ga11": [1.78, 1.1, -2.68], "O178": [0.5, -0.09, -3.47], "In36": [-2.87, 1.3, -1.64], "In22": [-0.33, 3.31, -1.25], "O116": [-2.87, -0.04, 2.18], "O85": [-2.44, -0.63, -2.67], "O243": [-3.71, -0.14, -0.3], "O241": [1.1, 3.52, 0.6], "O127": [2.12, -3.01, 0.72], "O202": [2.78, -3.04, -1.4], "Si157": [2.1, -4.18, -0.43], "In25": [4.84, -2.9, -2.11]}}, "change of HSE06's formation energy in a cell of twice the area, eV": 0.05}, {"charge": "−1", "formation_energy_eV": {"HSE06": 6.1, "HISS": 6.77, "r²SCAN": 5.16}, "in_HSE06": {"net_spin_moment_mu_B": 0, "atoms": [{"atom": "Ga246", "bonds_angstrom": {"O135": 1.781, "O66": 1.819, "O223": 1.87, "O176": 1.9}, "bond_angles_degrees": [100.8, 104.3, 108.0, 110.2, 115.4, 116.3], "iao_charge": 1.11}], "new_bonds_angstrom": {"O66–Ga246": 1.82, "O135–Ga246": 1.78, "O176–Ga246": 1.9, "O223–Ga246": 1.87}, "largest_move_of_a_host_atom_angstrom": {"within 5 Å": 0.28, "beyond": 0.11}, "included_correction_for_periodic_images_eV": 0.06, "near_atoms_angstrom": {"Ga246": [0.06, 0.02, 0.01], "O66": [-0.93, 1.4, -0.65], "O135": [0.5, 0.12, 1.73], "O223": [-0.65, -1.62, -0.55], "O176": [1.67, 0.07, -1.01], "Zn41": [-0.57, -1.35, -2.42], "In30": [2.93, -1.39, -0.13], "Si162": [0.62, -0.52, 3.17], "Ga11": [1.8, 1.07, -2.64], "O178": [0.51, -0.1, -3.45], "In36": [-2.85, 1.29, -1.63], "In22": [-0.3, 3.31, -1.24], "O116": [-2.9, 0.0, 2.19], "O85": [-2.44, -0.66, -2.66], "O243": [-3.71, -0.15, -0.3], "O241": [1.11, 3.53, 0.59], "O127": [2.1, -3.07, 0.79]}}, "change of HSE06's formation energy in a cell of twice the area, eV": 0.02, "higher_forms_without_the_electronic_search": {"r²SCAN": [{"eV_higher": 0.55, "net_spin_moment_mu_B": 0, "new_bonds_angstrom": {"In28–O212": 2.49, "In30–O223": 2.12, "Zn53–O123": 2.15, "O66–Ga246": 1.79, "O135–Ga246": 1.82, "O176–Ga246": 1.84, "O241–Ga246": 1.99}, "broken_bonds_angstrom": {"In22–O241": 2.78, "In30–O123": 3.97}}, {"eV_higher": 0.97, "net_spin_moment_mu_B": 0, "new_bonds_angstrom": {"In28–O212": 2.36, "In37–O130": 2.2, "Zn52–O188": 2.15, "Zn53–O223": 2.01, "O66–Ga246": 1.8, "O135–Ga246": 1.77, "O176–Ga246": 1.87, "O241–Ga246": 2.03}, "broken_bonds_angstrom": {"In22–O241": 2.83, "In37–O188": 2.72}}, {"eV_higher": 2.15, "net_spin_moment_mu_B": 0, "new_bonds_angstrom": {"O66–Ga246": 1.81, "O107–Si162": 1.77, "O135–Ga246": 1.78, "O176–Ga246": 1.93, "O223–Ga246": 1.86}, "broken_bonds_angstrom": {"O112–Si162": 3.14}}]}}], "to_add_to_HSE06's_formation_energies_eV": {"with Si from amorphous SiO₂ that is in equilibrium with the element O": -8.58}, "charges_tried_and_not_held": {"r²SCAN": {"+1": "a hole lay in the stack's own filled states, wholly or in part"}}, "agreement_of_the_functionals": {"formation_energies_of_one_sign": "3 of 3"}, "run_times": ["r²SCAN relaxation in our DFT code, 10 runs (245 atoms): 89 to 1,386 s each on 16 vCPUs (AMD EPYC, Intel Xeon).", "search of the defect's forms with the learned potential PET-MAD, 2 runs (245 atoms): 239 to 336 s each on 16 vCPUs (AMD EPYC).", "r²SCAN single point with a search for lower states in our DFT code, 3 runs (245 atoms): 126 to 348 s each on 16 vCPUs (AMD EPYC, AMD EPYC 9755, Intel Xeon 6975P-C).", "r²SCAN rough single points on the proposed forms in our DFT code, 3 runs (245 atoms): 84 to 336 s each on 16 vCPUs (AMD EPYC, Intel Xeon).", "relaxations with a learned potential, and not DFT, 4 runs (245 atoms): 5 to 11 s each on one shared H100.", "HSE06 relaxation in our DFT code (245 atoms): 22 s on one H200.", "HSE06 single point with a search for lower states in our DFT code (245 atoms): 39 s on one H200.", "HSE06 relaxation in our DFT code (245 atoms): 2,008 s on 32 vCPUs (Intel Xeon).", "HSE06 relaxation in our DFT code (245 atoms): 704 s on 16 vCPUs (Intel Xeon).", "HSE06 relaxation in our DFT code, 5 runs (245 to 490 atoms): 27 to 87 s each on one H100.", "HSE06 single point with a search for lower states in our DFT code, 5 runs (245 atoms): 36 to 75 s each on one H100.", "HISS single point with a search for lower states in our DFT code, 3 runs (245 atoms): 50 to 57 s each on one H100.", "HISS single point with a search for lower states in our DFT code (245 atoms): 61 s on one H200.", "TASK single point with a search for lower states in our DFT code, 3 runs (245 atoms): 13 to 15 s each on one H100.", "TASK single point with a search for lower states in our DFT code (245 atoms): 119 s on 16 vCPUs (AMD EPYC).", "r²SCAN relaxation in our DFT code (245 atoms): 13 s on one H100."]}